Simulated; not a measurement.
{"formula": "BaSc(PO4)2", "space_group": "P-3m1", "property": "magnetic moments under pressure", "method": {"name": "r²SCAN, from cells of slightly less and more volume with the shape and atoms relaxed, at 0 K", "program": "dft", "known_error": "In our tests of r²SCAN on three strongly magnetic metals, the net moment's fall with pressure was within 12% of the measured one in two of them, but three times too small in YFe₂, and in 29 crystals whose d ln m/d ln V was 1 or more, another meta-GGA found no magnetic order in half, and typically differed by a factor of two in the rest."}, "notes": ["The remaining notes are on the crystal's structure and ground state.", "r²SCAN can give a metal moments that are too large, or that the real one lacks, and can choose the wrong order."], "caution": "Some of these results are doubtful; see the notes after them.", "values": {"log_moment_slope_with_log_volume": 0.15, "hydrostatic_bulk_modulus_GPa": 68.8}, "structure": {"cell": {"a": 5.283, "c": 7.412}, "sites": [["Ba", "1a", 0, 0, 0], ["Sc", "1b", 0, 0, 0.5], ["P", "2d", "1/3", "2/3", 0.2559], ["O", "2d", "1/3", "2/3", 0.049], ["O", "6i", 0.1752, 0.8248, 0.3234]], "relaxed_in": "r²SCAN", "starting_structure": "a calculated one from the Alexandria database"}, "ground_state": {"method": "r²SCAN", "program": "dft", "energy_above_hull_meV_per_atom": 97, "magnetic_order": "ferromagnetic", "kind_of_order_is_decided_in_this_method": false}, "notes_on_the_results": {"notes": ["With 2% less and more volume (steps of 0.02 in ln V), and the shape and atoms relaxed, in the same magnetic order, the pressure changes by +1.46 and −1.29 GPa, which is a bulk modulus of 68.8 GPa. Each 1% of volume changes a by 0.21% and c by 0.59%.", "The integral of the spin density's size, which is 0.10 μB per atom, changes by −0.29% when squeezed and by +0.31% when stretched, so d ln m/d ln V is 0.15. The net moment doesn't change.", "Its elastic constants didn't settle whether the structure is mechanically stable, and these results are for it with its symmetry kept.", "The remaining notes are on the crystal's structure and ground state.", "The magnetic order is undecided, since a rougher run with opposed spins, which are slight within the atomic spheres, ended near or below parallel spins and wasn't followed up.", "The ground state's Fermi level lies about 0.2 eV below a gap of about 4.9 eV, with 1 hole between them for every 12 atoms. The crystal's carriers and moments are those of holes in its anions' p bands. A functional without exact exchange spreads such holes too far, and so can a hybrid on the same symmetric structure. A real crystal would probably trap them, on single anions or in bonds between two, and not be a magnetic metal."]}, "run_times": {"this_property": ["r²SCAN relaxation in a fixed cell, 5 runs (12 atoms, 700 k-points, spin-polarised): from 17 s (2 steps) to 34 s (4 steps) on 16 vCPUs (AMD EPYC), summing to 2.0 min."]}}